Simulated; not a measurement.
{"property": "binding of a point defect to a dislocation", "host": "InP", "host_structure": "zinc-blende", "dislocation": "90° Shockley partial", "burgers_vector": "1/6⟨112⟩, 2.41 Å long", "line": "⟨110⟩", "glide_plane": "{111}", "core": "In core", "form": "glide set, with the double-period reconstruction", "defect": "interstitial Ni", "series": ["Interstitials at the 90° Shockley partial (In core; double period) in InP, by defect", "Interstitial Ni at the dislocations of InP, by dislocation"], "definition": "The defect's energy in the perfect crystal less that at its best place found at the core, each over the same cell without it, so that a positive value means attraction. The defect is defined by the atoms added and removed, and may take any shape. The main value has the Fermi level 64% of the way up each method's own gap, which is about as near to the middle as the clean cores stay neutral in HSE06, and on each side the charge that HSE06 makes stable there, among those found. The cores' own bands keep their filling.", "cell": "A periodic cell of 576 atoms, 16.7 Å long along the line, has two straight dislocations of opposite sign, joined by a ribbon of intrinsic stacking fault. Each lies 20 Å from the nearest other, and the cell was strained to cancel its mean stress, except along the line. The two cores are chemically unlike, and can carry opposite charges, which shifts each one's electrostatic potential. One dislocation takes the defect.", "method": "Plane-wave PAW DFT in our DFT code, at 0 K, with no vibrations or spin–orbit coupling. Every run has a cutoff of 330 eV (the middle of its fade, and below the program's default for many elements) and Gaussian smearing of 0.01 eV. r²SCAN relaxed the structures, at its own lattice. The values in HSE06 and a dielectric-dependent r²SCAN hybrid (10.3% exact exchange, which is 1/ε∞ in r²SCAN) are single points on those. Each supercell's energy follows our DFT code's search for lower electronic states, magnetic ones included. The reference is a perfect supercell of 576 atoms with the same length along the line. Forces are under 0.02 eV/Å, at the k-point (¼, ¼, ¼). Charged cells have Kumagai and Oba's correction, with r²SCAN's static permittivity (a mean of 12.7), and the two cells are aligned by the potential at the atoms farthest from the cores. A charge counts only where our own test finds its carriers bound to the defect, and not spread through the cell or along a core. A carrier that only a hybrid's own relaxation would trap is missed.", "search": "At the core the learned potential PET-OMat made 96 relaxations, from unlike hollows and other places and from random leaps. At each charge of the main search another learned potential relaxed 76 starts. In 208 more in all, the interstitial had changed places with a near atom. DFT relaxed 19 structures: the lowest of those, and at other charges its own lowest and some with a bond opened. The perfect crystal was searched likewise, with 7 in DFT.", "known_errors": "This kind of calculation missed its small check against measurements. In Si, r²SCAN binds neutral O 44% and neutral B 90% more strongly than measured, and neutral Au 53% more weakly, though measurements average over sites. A weaker check of sites, mostly against images of nitride alloys, passed with 9 of 10: in eight cases in GaN, AlN and diamond (four from one experiment) r²SCAN puts the solute on the observed side of the core, as its size alone would, and in GaN it picks the dislocation that gathers more Al, but not the one that gathers more Mg. Binding energies in other hosts, and the charge levels, are unchecked. In 15 repeats, a cell with 1.8 times the atoms changed r²SCAN's binding by 0.025 eV (3%) on average, and by up to 0.08 eV (20%) for a charged dopant in GaAs. In 5, a longer line changed it by 0.016 eV (1%) on average. In 29 random cases, two searches from different seeds, one twice as wide and neither with exchanges of atoms, gave main values within 0.05 eV in 25. For a vacancy and an interstitial in SiC they differed by 0.6 and 0.7 eV (19 and 66%). In 6 cases the energy at some charge differed by over 0.1 eV, so the other charges and the levels are less sure. On 67 bindings in 14 semiconductors, r²SCAN in VASP differed by 0.024 eV (2%) on average, and at most by 0.18 eV (43%), for Cu in InP. That leaves out five in which VASP ended in another spin state, and those in which it gave no value. In 58 tests of r²SCAN, PBEsol and RPBE on small cells, these settings gave forces within 0.5% of those at 600 eV with the default cores.", "doubts": ["A charged defect's binding here includes the electrostatic potential of a charged line, which depends on the distance to the other core, and in a real crystal on its screening.", "Some of these results are doubtful; see the notes after them."], "charge": {"at_the_core": 1, "in_the_perfect_crystal": 1}, "binding_energy_eV": {"r²SCAN": 1.18, "HSE06": 0.99, "dielectric-dependent r²SCAN hybrid": 1.08}, "agreement": "All find attraction. They span 0.19 eV, or 18% of their mean size.", "by_charge": {"+3": {"r²SCAN at the core": "2 P + 2 In at 2.16–2.69 Å, 1.0 μB, but not stable while the clean core is neutral, so the core itself may hold these carriers", "r²SCAN in the perfect crystal": "not calculated"}, "+2": {"r²SCAN at the core": "2 P + 1 In at 2.15–2.65 Å, 0.0 μB, but not stable while the clean core is neutral, so the core itself may hold these carriers", "r²SCAN in the perfect crystal": "4 P at 2.39–2.48 Å, 2.0 μB, and metastable, as freeing carriers to a band gains 0.22 eV"}, "+1": {"r²SCAN at the core": "2 P + 3 In at 2.22–2.64 Å, 1.0 μB", "r²SCAN in the perfect crystal": "3 P + 3 In at 2.27–2.75 Å, 1.0 μB", "binding_eV": {"r²SCAN": 1.18, "HSE06": 0.99}}, "0": {"r²SCAN at the core": "2 P + 3 In at 2.19–2.65 Å, 0.0 μB", "r²SCAN in the perfect crystal": "3 P + 3 In at 2.34–2.64 Å, 0.0 μB", "binding_eV": {"r²SCAN": 0.62, "HSE06": 0.56}}, "−2": {"r²SCAN at the core": "changes the other dislocation's bonds, probably by passing carriers to it", "r²SCAN in the perfect crystal": "not calculated"}}, "charge_levels": {"about": "Transitions between the charges that count, in eV above the perfect crystal's valence edge, so with no shallow, hydrogen-like ones. HSE06 has only the charges that r²SCAN makes stable in or near its gap, at the core or in the crystal. The core's are given only within the window in which the clean core stays neutral, as judged by the clean array's bands and by opening a bond to trap two carriers.", "r²SCAN": {"crystal's_gap": 1.03, "in_the_perfect_crystal": {"+1/0": 0.49}, "window": [0.54, 1.03], "at_the_core": "none found", "binding_eV_with_the_Fermi_level_at_the_window's_ends": [1.13, 0.64]}, "HSE06": {"crystal's_gap": 1.36, "in_the_perfect_crystal": {"+1/0": 1.09}, "window": [0.82, 1.35], "at_the_core": "none found", "binding_eV_with_the_Fermi_level_at_the_window's_ends": [0.99, 0.73]}}, "by_place": {"about": "r²SCAN's binding at each unlike place that it relaxed, with the charge 0 there and in the perfect crystal.", "columns": ["x from the core's middle (Å)", "y", "the clean site's volume (% over the crystal's)", "nearest atoms", "binding (eV)"], "rows": [[-0.8, 1.6, 2.1, "2 P + 3 In at 2.19–2.65 Å", 0.62], [0.1, 1.5, 2.3, "2 P + 3 In at 2.17–2.65 Å", 0.61], [2.1, -0.3, 1.8, "2 P + 4 In at 2.18–2.68 Å", 0.37], [4.2, -1.2, 2.3, "3 P + 3 In at 2.27–2.71 Å", 0.35], [5.3, 0.0, 0.8, "3 P + 3 In at 2.25–2.77 Å", 0.32]]}, "structures_in_r²SCAN": {"about": "Of the main states. Atoms are given in Å from the guest, with z along the line, and at the core y normal to {111}. The crystal's nearest neighbours are 2.56 Å apart. An interstitial's clean site is the six nearest atoms of the clean cell. A Löwdin charge depends on its basis, and suits only a comparison of the two places.", "clean_core": {"period_ang": 8.35, "in_8.35_ang_of_line": {"rings_of_3_4_5_or_7_atoms": {"5": 4, "7": 8}, "atoms_without_their_four_usual_neighbours": {"In bonded to 1 In and 3 P": 4}}, "shortest_and_longest_bonds_ang": {"In–P": [2.5, 2.69], "In–In": [2.79, 2.79]}, "least_and_greatest_bond_angle_deg": [94, 139]}, "at_the_core": {"ang_from_the_core's_middle": 1.9, "side": "the extra half-plane's (compressed)", "clean_site's_Voronoi_volume_percent_over_the_crystal's": 2.1, "electron's_potential_energy_at_the_clean_site_over_the_far_atoms'_eV": 0.53, "nearest_atoms": "2 P + 3 In at 2.22–2.64 Å", "host_atoms_that_moved_over_0.3_bonds": 0, "Lowdin_charge_e": 0.58, "moment_added_to_the_cell_muB": 1.0, "guest's_Hirshfeld_moment_muB": 0.5, "charge_correction_eV": 0.05, "atoms": ["Ni 0.00 0.00 0.00", "P 1.37 -1.69 0.44", "P 0.51 1.71 -1.34", "In 0.14 -0.65 2.50", "In 1.22 -0.78 -2.19", "In -2.44 -0.65 0.79", "In -0.65 2.70 0.79", "P 0.55 1.84 2.87", "P -3.04 1.86 0.77", "In 3.80 -0.84 0.78", "In 2.89 2.65 -1.30", "P -3.69 -1.68 -1.21", "P -0.37 -1.78 -3.85", "In 0.69 -4.17 0.70", "In -0.64 2.57 -3.47", "P 4.03 1.71 0.76", "In -2.73 -0.89 -3.42"]}, "in_the_perfect_crystal": {"nearest_atoms": "3 P + 3 In at 2.27–2.75 Å", "host_atoms_that_moved_over_0.3_bonds": 0, "Lowdin_charge_e": 0.66, "moment_added_to_the_cell_muB": 1.0, "guest's_Hirshfeld_moment_muB": 0.64, "charge_correction_eV": 0.05, "atoms": ["Ni 0.00 0.00 0.00", "P -1.53 1.09 -1.27", "P 1.97 1.09 0.73", "P -0.37 -2.22 0.74", "In -1.61 -1.58 -1.46", "In 0.95 2.05 -1.47", "In 2.16 -1.54 0.71", "P -1.59 1.12 2.86", "In -2.80 1.98 0.78", "In 0.82 1.98 2.86", "In -1.60 -1.43 2.86", "P -0.34 -2.34 -3.50", "P 2.09 1.11 -3.51", "P 3.30 -2.33 -1.40", "In 2.06 -1.45 -3.46"]}}, "notes_on_the_results": {"doubts": ["With the guest taken out again, the dislocation relaxed up to 0.05 eV below the clean cell in r²SCAN. In every method such a fall is taken off the binding of each state whose core has changed in that way, which the main one's hasn't. A state that is only about halfway there is unsure by the whole fall, and a level includes any difference between its two charges' falls."]}, "run_times": ["r²SCAN relaxation of the host alone in the dipole's cell, with a search for lower electronic states, in our DFT code (576 atoms): 53 s on one H100.", "a search of a defect's sites and shapes, with the learned potential PET-OMat, 2 runs (576 atoms): 179 to 344 s each on 16 vCPUs (AMD EPYC, Intel Xeon).", "r²SCAN relaxation of the defect in the dipole's cell, with a search for lower electronic states, in our DFT code, 19 runs (577 atoms): 81 to 234 s each on one H100.", "relaxations with a learned potential, and not DFT, 16 runs (577 atoms): 6 to 23 s each on one shared H100.", "r²SCAN relaxation of the host after the guest has left, in the dipole's cell, with a search for lower electronic states, in our DFT code, 2 runs (576 atoms): 53 to 85 s each on one H100.", "HSE06 single point of the defect in the dipole's cell, with a search for lower electronic states, in our DFT code, 4 runs (577 atoms): 219 to 608 s each on one H100.", "HSE06 single point of the host alone in the dipole's cell, with a search for lower electronic states, in our DFT code (576 atoms): 114 s on one H100.", "r²SCAN relaxation of carriers that the clean core traps, in the dipole's cell, with a search for lower electronic states, in our DFT code (576 atoms): 54 s on one H100.", "HSE06 single point of carriers that the clean core traps, in the dipole's cell, with a search for lower electronic states, in our DFT code (576 atoms): 113 s on one H200.", "r²SCAN relaxation of carriers that the clean core traps, in the dipole's cell, with a search for lower electronic states, in our DFT code (576 atoms): 85 s on one H200.", "dielectric-dependent r²SCAN hybrid single point of the defect in the dipole's cell, with a search for lower electronic states, in our DFT code (577 atoms): 259 s on one H100.", "dielectric-dependent r²SCAN hybrid single point of the host alone in the dipole's cell, with a search for lower electronic states, in our DFT code (576 atoms): 139 s on one H200.", "r²SCAN relaxation of the host alone in the perfect supercell, with a search for lower electronic states, in our DFT code (576 atoms): 46 s on one H100.", "r²SCAN relaxation of the defect in the perfect supercell, with a search for lower electronic states, in our DFT code, 7 runs (577 atoms): 73 to 210 s each on one H100.", "HSE06 single point of the defect in the perfect supercell, with a search for lower electronic states, in our DFT code, 3 runs (577 atoms): 167 to 693 s each on one H100.", "HSE06 single point of the host alone in the perfect supercell, with a search for lower electronic states, in our DFT code (576 atoms): 111 s on one H200.", "dielectric-dependent r²SCAN hybrid single point of the defect in the perfect supercell, with a search for lower electronic states, in our DFT code (577 atoms): 520 s on one H100.", "dielectric-dependent r²SCAN hybrid single point of the host alone in the perfect supercell, with a search for lower electronic states, in our DFT code (576 atoms): 148 s on one H200."]}